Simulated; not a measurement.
{"formula": "HgBi2", "space_group": "I4/mmm", "property": "electric field gradients and quadrupole couplings", "method": {"name": "r²SCAN+rVV10", "program": "dft", "known_error": "In our tests on 74 crystals, 83 quadrupole couplings of various elements lay typically 10% from the measured ones, and within 25% four times in five, though small ones can be far off."}, "notes": ["Spin–orbit coupling is left out, which can move the gradients at and beside Hg and Bi. In our tests it moved some heavy elements' by next to nothing, and Bi's in Bi₂Se₃ by over half."], "caution": "Some of these results are doubtful; see the notes after them.", "structure": {"cell": {"a": 4.375, "c": 9.74}, "sites": [["Hg", "2a", 0, 0, 0], ["Bi", "4e", 0, 0, 0.3057]], "relaxed_in": "r²SCAN+rVV10", "starting_structure": "a calculated one from the Alexandria database"}, "values": {"sites": null}, "ground_state": {"method": "r²SCAN+rVV10", "program": "dft", "energy_above_hull_meV_per_atom": 135, "magnetic_order": "none"}, "notes_on_the_results": {"notes": ["The gradients are for atoms at rest. Vzz is the tensor's principal value of largest size, in 10²¹ V/m², and η its asymmetry. C_Q is the size of eQVzz/h, for ²⁰⁹Bi, which has spin 9/2 and Q = −422 mb (arXiv:2503.19488). None is given as a value, since a gradient at Bi didn't settle.", "The gradient at Bi didn't settle, since its Vzz of about −0.13 changes by 0.12 on a coarser mesh of k-points.", "Vzz at other sites: Hg −29.8.", "At another element's site that isn't called unsure, a coarser mesh of k-points may change the gradient by up to a quarter, or by 0.04 × 10²¹ V/m² where it is small.", "The remaining notes are on the crystal's structure and ground state.", "Another structure of this formula, one from Alexandria in space group C2/c, lies 71 meV per atom below the crystal."]}, "run_times": {"this_property": ["r²SCAN+rVV10 single point with electric field gradients (3 atoms, 10,976 k-points, 800 eV cutoff): 16 s on 16 vCPUs (AMD EPYC).", "r²SCAN+rVV10 single point with electric field gradients (3 atoms, 4,500 k-points, 800 eV cutoff): 28 s on 4 vCPUs (AMD EPYC).", "Together these used 6.1 vCPU-minutes."]}}